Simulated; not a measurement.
{"formula": "Bi3PtO7", "space_group": "C222_1", "property": "lattice thermal conductivity", "of": {"temperature_K": 300}, "method": {"name": "harmonic phonons by finite displacements in r²SCAN", "program": "Our DFT code for the forces and phonopy 4.13 for the interpolation, with our own scripts for the force constants and sums", "known_error": "In our tests of r²SCAN, 11 of 136 crystals with a measured structure had an imaginary mode, and in 7 crystals whose lowest mode was at 20i to 73i cm⁻¹, VASP's lay within 9 cm⁻¹ of it."}, "notes": ["The electrons are smeared by 0.15 eV, which weakens any anomaly that comes from the Fermi surface.", "In a metal an imaginary mode can depend on the functional: in our test on a compound without moments, one of about 70i cm⁻¹ in r²SCAN was a real 75 in PBEsol.", "The k-points can move a metal's low modes far: in our tests a denser mesh raised one by half in one metal, and made a large imaginary one real in another.", "Wavevectors q are in the reciprocal axes of the conventional cell. After ≡ comes the shortest equivalent one.", "The vibrations are calculated without spin–orbit coupling, which can shift them with such heavy atoms."], "caution": "Some of these results are doubtful; see the notes after them.", "structure": {"cell": {"a": 7.78, "b": 10.632, "c": 7.522}, "sites": [["Bi", "4a", 0.024, 0, 0], ["Bi", "8c", 0.2353, 0.2652, 0.755], ["Pt", "4a", 0.4988, 0, 0], ["O", "4b", 0, 0.1359, 0.25], ["O", "4b", 0, 0.5662, 0.25], ["O", "4b", 0, 0.858, 0.25], ["O", "8c", 0.1859, 0.3731, 0.03], ["O", "8c", 0.1977, 0.3782, 0.4722]], "relaxed_in": "r²SCAN", "starting_structure": "a calculated one from the Alexandria database"}, "values": {"conductivity_W_per_m_K": null}, "ground_state": {"method": "r²SCAN", "program": "our DFT code", "energy_above_hull_meV_per_atom": 50, "magnetic_order": "none"}, "notes_on_the_results": {"notes": ["No conductivity was calculated, since the Boltzmann equation needs every phonon to be real.", "The imaginary modes weren't calculated again with more k-points, although too few can make one where the bands are steep.", "There are imaginary modes at 6 of the 6 wavevectors that were calculated. The lowest calculated mode is 149i cm⁻¹ at the zone-boundary point q = (1, 0, 0) ≡ (0, 1, 0). It has 87% of its kinetic energy on O and 12% on Bi, and moves the atoms mostly along c. O moves furthest. So the crystal, as calculated, would distort at 0 K, unless zero-point motion prevents it. Heat can make such a structure stable, which harmonic phonons can't show.", "The remaining notes are on the crystal's structure and ground state.", "The ground state's Fermi level lies about 0.4 eV below a gap of about 0.7 eV, with 2 holes between them for every 22 atoms."]}, "run_times": {"this_property": ["Our DFT code, r²SCAN single point (22 atoms, 128 k-points): 84 s on 4 vCPUs (AMD EPYC).", "Our DFT code, r²SCAN single point, 157 runs: from 19 s (22 atoms, 128 k-points) to 3.5 min (44 atoms, 64 k-points) on 16 vCPUs, summing to 3.0 h.", "phonopy, phonon spectrum and thermal properties from given force constants (22 atoms): 2 s on 4 vCPUs (AMD EPYC).", "phonopy, phonon density of states from given force constants (22 atoms): 2 s on 4 vCPUs (AMD EPYC).", "Together these used 48 vCPU-hours."]}}